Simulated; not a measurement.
{"formula": "K2UBrCl6", "space_group": "P1", "property": "electric field gradients and quadrupole couplings", "method": {"name": "r²SCAN+U (U = 1 eV on uranium)", "program": "dft", "known_error": "In our tests on 74 crystals, none a known magnet or with a U, 83 quadrupole couplings lay typically 10% from the measured ones, but small ones can be far off, and in four salts with nearly degenerate d orbitals Fe's Mössbauer splittings were mostly 1.6 to 3 times too large."}, "notes": ["The gradients are for atoms at rest. Vzz is the tensor's principal value of largest size. A coupling is the size of eQVzz/h, for the isotope's tabulated quadrupole moment Q (Stone, IAEA, INDC(NDS)-0833, 2021). A site's number counts its element's sites in the structure's order.", "Spin–orbit coupling is left out, which can move the gradients at and beside U. In our tests it moved some heavy elements' by next to nothing, and Bi's in Bi₂Se₃ by over half.", "The gradients are those of the magnetic state, whose order, uneven filling of the orbitals or slight distortion can give a site a gradient or an asymmetry that the structure's symmetry forbids. Where it makes a site's atoms differ, the largest is given. An NQR line leaves out the hyperfine field of that order, which would split it.", "The remaining notes are on the crystal's structure and ground state.", "The ground state's moments on uranium are the spins alone, without the orbital moments that spin–orbit coupling brings. The real moments on uranium, and their order, may be quite different, or they may vanish.", "In our tests on UO₂, CeO₂ and CeF₃, the gap in r²SCAN+U was about 1 to 3 eV too narrow (against the measured gaps in Chen and Kaltsoyannis, J. Phys. Chem. C 126, 11426, 2022; Lukens et al., Chemical Science, 2023; and Itoh et al., Journal of Luminescence, 2009).", "With spin–orbit coupling a gap in r²SCAN+U is usually too narrow, so it needn't be nearer the real one than the gap without.", "r²SCAN+U can choose the wrong magnetic order, or give one to a crystal that really has none."], "caution": "Some of these results are doubtful; see the notes after them.", "structure": {"cell": {"a": 6.029, "b": 7.571, "c": 8.259, "alpha": 97.47, "beta": 101, "gamma": 96.8}, "sites": [["K", "1a", 0, 0, 0], ["K", "1a", 0.363, 0.2244, 0.6041], ["U", "1a", 0.0684, 0.6493, 0.4173], ["Br", "1a", 0.511, 0.1237, 0.9556], ["Cl", "1a", 0.2302, 0.402, 0.2602], ["Cl", "1a", 0.3235, 0.8896, 0.3194], ["Cl", "1a", 0.3807, 0.6546, 0.6701], ["Cl", "1a", 0.7663, 0.6536, 0.1639], ["Cl", "1a", 0.8363, 0.4026, 0.5243], ["Cl", "1a", 0.9202, 0.9032, 0.5835]], "relaxed_in": "r²SCAN+U (U = 1 eV on uranium)", "starting_structure": "a calculated one from the Alexandria database"}, "values": {"sites": {"K1": {"Vzz_1e21_V_per_m2": -2.79, "asymmetry": 0.28, "isotope": "39K", "quadrupole_coupling_size_MHz": 4.07, "highest_NQR_line_MHz": 2.06}, "K2": {"Vzz_1e21_V_per_m2": -1.85, "asymmetry": 0.73, "isotope": "39K", "quadrupole_coupling_size_MHz": 2.7, "highest_NQR_line_MHz": 1.47}, "U": {"Vzz_1e21_V_per_m2": null}, "Br": {"Vzz_1e21_V_per_m2": -3.75, "asymmetry": 0.85, "isotope": "79Br", "quadrupole_coupling_size_MHz": 28.0, "highest_NQR_line_MHz": 15.6}, "Cl1": {"Vzz_1e21_V_per_m2": 5.47, "asymmetry": 0.23, "Vzz_axis": "towards a neighbouring U", "isotope": "35Cl", "quadrupole_coupling_size_MHz": 10.8, "highest_NQR_line_MHz": 5.45}, "Cl2": {"Vzz_1e21_V_per_m2": 5.16, "asymmetry": 0.13, "Vzz_axis": "towards a neighbouring U", "isotope": "35Cl", "quadrupole_coupling_size_MHz": 10.2, "highest_NQR_line_MHz": 5.11}, "Cl3": {"Vzz_1e21_V_per_m2": 5.48, "asymmetry": 0.26, "Vzz_axis": "towards a neighbouring U", "isotope": "35Cl", "quadrupole_coupling_size_MHz": 10.8, "highest_NQR_line_MHz": 5.48}, "Cl4": {"Vzz_1e21_V_per_m2": 5.09, "asymmetry": 0.27, "Vzz_axis": "towards a neighbouring U", "isotope": "35Cl", "quadrupole_coupling_size_MHz": 10.0, "highest_NQR_line_MHz": 5.09}, "Cl5": {"Vzz_1e21_V_per_m2": 5.83, "asymmetry": 0.3, "Vzz_axis": "towards a neighbouring U", "isotope": "35Cl", "quadrupole_coupling_size_MHz": 11.5, "highest_NQR_line_MHz": 5.84}, "Cl6": {"Vzz_1e21_V_per_m2": 5.8, "asymmetry": 0.25, "Vzz_axis": "towards a neighbouring U", "isotope": "35Cl", "quadrupole_coupling_size_MHz": 11.5, "highest_NQR_line_MHz": 5.79}}}, "ground_state": {"method": "r²SCAN+U", "program": "dft", "energy_above_hull_meV_per_atom": 55, "magnetic_order": "ferromagnetic", "kind_of_order_is_decided_in_this_method": false}, "notes_on_the_results": {"notes": ["In 10²¹ V/m², Vzz comes out as +9.81 (asymmetry 0.60) at U. That isn't given as a value, since the f shell may be partly filled, and this calculation can't be relied on for which of its orbitals are filled.", "By Löwdin's projections, Cl3's p orbital along the axis of Vzz holds 1.68 electrons, and the two across it 1.81 each on average; Cl5's p orbital along the axis of Vzz holds 1.70 electrons, and the two across it 1.83 each on average; Cl6's p orbital along the axis of Vzz holds 1.70 electrons, and the two across it 1.83 each on average. These counts move charge from anions to cations, so they compare only between sites with like neighbours, and to about 0.03 electron. In our tests an imbalance of under 0.2 electron followed the gradient poorly.", "Where the asymmetry is near 1, Vzz's sign and axis say little.", "The remaining notes are on the crystal's structure and ground state.", "The magnetic order is undecided, since the lowest states are too close to rank with confidence.", "The electrons with a U may settle in several states, and this is the lowest that a search found in this cell."]}, "run_times": {"this_property": ["r²SCAN+U single point with electric field gradients (10 atoms, 120 k-points, spin-polarised): 92 s on 16 vCPUs (Intel Xeon).", "r²SCAN+U single point (10 atoms, 120 k-points, spin-polarised): 79 s on 16 vCPUs (Intel Xeon).", "Together these used 46 vCPU-minutes."]}}